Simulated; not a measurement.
{"formula": "In3SeCl7", "space_group": "P3m1", "property": "one free layer's structure and bands, and the energy to peel it off the crystal", "method": {"name": "r²SCAN+rVV10, with HSE06 for the gap that is marked so", "program": "dft", "known_error": "In our tests its exfoliation energies lay within the wide scatter of measurements for three crystals and 35% under the one measurement for a fourth, the gaps of 11 monolayers were on average a fifth narrower than tunnelling spectra give on a substrate (which itself narrows them), and the ionisation energies of three dichalcogenides were within 0.15 eV of the usual values on a substrate, so that with the narrow gaps their affinities came out 0.4 to 0.6 eV too large, while wide-gap BN's ionisation energy was 1.5 eV too small. Those tests were all without HSE06."}, "notes": ["The layer is polar, so its ionisation energies and affinities are for its lower face and then its upper one, by the heights in its structure.", "The layer's values leave out spin–orbit coupling.", "The shortest contact between the crystal's layers is Se–Cl.", "The layer was relaxed with about 14 Å of vacuum between its images, keeping its symmetry, and wasn't tested for distortions or unstable vibrations. Its cell is converged to about 0.3% by its stress, with any steps made between relaxations in fixed cells.", "The space group and the ground state are the bulk crystal's, as are the sizes of the errors in the later notes, though their warnings about the method hold for the layer too.", "The remaining notes are on the crystal's structure and ground state.", "The gap of a halide in r²SCAN+rVV10 is typically 25 to 35% too narrow, by our tests."], "caution": "Some of these results are doubtful; see the notes after them.", "values": {"exfoliation_energy_meV_per_Å2": 11.0, "exfoliation_energy_meV_per_atom": 48, "exfoliation_energy_from_a_better_stacking_meV_per_Å2": 11.3, "layer_band_gap_eV": 3.51, "layer_gap_is_direct": true, "layer_valence_top_at": "Γ", "layer_conduction_bottom_at": "Γ", "layer_band_gap_hse06_eV": 4.07, "layer_ionisation_energy_eV": [7.7, 7.62], "layer_electron_affinity_eV": [4.2, 4.12], "layer_step_in_vacuum_level_eV": 0.08, "layer_magnetic_order": "none", "layer_thickness_between_outermost_nuclei_Å": 3.13, "layer_strain_when_freed_percent": 0.2, "layer_spacing_in_the_crystal_Å": 6.01, "shortest_contact_between_layers_Å": 3.59}, "structure": {"free_layer": {"layer_group_in_its_standard_setting": "p3m1", "cell": {"a": 7.49, "b": 7.49, "gamma": 120.0}, "columns": ["element", "x", "y", "height_Å"], "atoms": [["In", 0.3184, 0.1592, -0.052], ["In", 0.8408, 0.1592, -0.052], ["In", 0.8408, 0.6816, -0.052], ["Se", 0.0, 0.0, 1.564], ["Cl", 0.16, 0.3199, -1.564], ["Cl", 0.16, 0.84, -1.564], ["Cl", 0.6801, 0.84, -1.564], ["Cl", 0.6667, 0.3333, -1.536], ["Cl", 0.506, 0.012, 1.243], ["Cl", 0.506, 0.494, 1.243], ["Cl", 0.988, 0.494, 1.243]], "relaxed_in": "r²SCAN+rVV10"}, "bulk_crystal": {"cell": {"a": 7.476, "c": 6.008}, "sites": [["In", "3d", 0.1597, 0.8403, 0], ["Se", "1a", 0, 0, 0.265], ["Cl", "1b", "1/3", "2/3", 0.7534], ["Cl", "3d", 0.494, 0.506, 0.2192], ["Cl", "3d", 0.8373, 0.1627, 0.7496]], "relaxed_in": "r²SCAN+rVV10", "starting_structure": "a calculated one from the Alexandria database"}}, "ground_state": {"method": "r²SCAN+rVV10", "program": "dft", "energy_above_hull_meV_per_atom": 23, "magnetic_order": "none"}, "notes_on_the_results": {"notes": ["By an estimate from runs of rigid layers, the crystal would gain 0.3 meV/Å² by sliding its layers to another stacking.", "Where the edges lie is less sure than the gap, since other valleys may come close.", "In HSE06, by the DFT code, at the same positions and without spin–orbit coupling or a dipole correction, the layer's gap is 4.07 eV, direct or nearly so. The crystal's gap in HSE06 is 3.70 eV."]}, "run_times": {"this_property": ["r²SCAN+rVV10 single point, 8 runs (11 atoms): from 7 s to 16 s (both of those: 45 k-points) on 4 vCPUs, summing to 1.7 min.", "r²SCAN+rVV10 relaxation in a fixed cell, 3 runs (11 atoms, 9 k-points, cell with vacuum): from 22 s (4 steps) to 28 s (5 steps) on 4 vCPUs, summing to 73 s.", "r²SCAN+rVV10 single point with band energies, 2 runs (11 atoms, 9 k-points, cell with vacuum): 24 s (bands at 14 k-points) and 25 s (bands at 6 k-points) on 4 vCPUs (AMD EPYC).", "HSE06 single point (11 atoms, 9 k-points, cell with vacuum): 14 s on 16 vCPUs (AMD EPYC).", "HSE06 single point with band energies (11 atoms, 3×3×3 k-mesh, bands at 4 k-points): 16 s on 16 vCPUs (AMD EPYC).", "Together these used 23 vCPU-minutes."]}}